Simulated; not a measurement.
{"formula": "ScSe", "space_group": "P6_3/mmc", "property": "magnetic moments under pressure", "method": {"name": "r²SCAN, from cells of slightly less and more volume with the shape and atoms relaxed, at 0 K", "program": "dft", "known_error": "In our tests of r²SCAN on three strongly magnetic metals, the net moment's fall with pressure was within 12% of the measured one in two of them, but three times too small in YFe₂, and in 29 crystals whose d ln m/d ln V was 1 or more, another meta-GGA found no magnetic order in half, and typically differed by a factor of two in the rest."}, "caution": "The crystal's structure or ground state is in some doubt; see the notes after the results.", "values": {"log_moment_slope_with_log_volume": 1.91, "hydrostatic_bulk_modulus_GPa": 82.8}, "structure": {"cell": {"a": 3.718, "c": 6.914}, "sites": [["Sc", "2c", "1/3", "2/3", 0.25], ["Se", "2a", 0, 0, 0]], "relaxed_in": "r²SCAN", "starting_structure": "a calculated one from the Alexandria database"}, "ground_state": {"method": "r²SCAN", "program": "dft", "energy_above_hull_meV_per_atom": 103, "magnetic_order": "antiferromagnetic"}, "notes_on_the_results": {"notes": ["With 2% less and more volume (steps of 0.02 in ln V), and the shape and atoms relaxed, in the same magnetic order, the pressure changes by +1.72 and −1.59 GPa, which is a bulk modulus of 82.8 GPa. Each 1% of volume changes a by 0.34% and c by 0.33%.", "The integral of the spin density's size, which is 0.31 μB per atom, changes by −4.07% when squeezed and by +3.57% when stretched, so d ln m/d ln V is 1.91.", "The remaining notes are on the crystal's structure and ground state.", "The crystal lies 103 meV per atom above another structure of this formula, one built by analogy with a form of ScTe, in space group P6_3/mmc too but with its atoms arranged differently.", "Another structure of this formula, a measured one (COD 1537916) in space group Fm-3m, lies 70 meV per atom below the crystal.", "Only some starts reach its moments, and DFT often gives such a metal moments that the real one lacks, so this one's may not be real."]}, "run_times": {"this_property": ["r²SCAN relaxation in a fixed cell, 5 runs (4 atoms, 3,240 k-points, spin-polarised, 1 step): 13 to 20 s each on 16 vCPUs (Intel Xeon), summing to 91 s."]}}